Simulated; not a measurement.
{"formula": "BaCdIO6", "space_group": "P312", "property": "magnetic ground state among collinear orders", "method": {"name": "r²SCAN", "program": "dft", "known_error": "On oxides and halides that come out as metals without a U in our tests, it told rightly whether a magnet has a net moment or is an antiferromagnet in 25 of 44, and gave moments to 32 of 38 that have no magnetic order. Its competing phases and elements may have used any of our builds. Put on one zero, their energies agreed within 0.13 meV per atom in nine of ten, but about one magnetic run in fifty ended in another state."}, "notes": ["The moments are spins alone, and a site's is that within a sphere whose radius is about 0.4 of its atom's shortest bond.", "The values with spin–orbit coupling rest on a further run, with no atom moved and the spins started along c. All the others leave it out.", "Without a U, r²SCAN can turn an insulating oxide or halide with moments into a metal.", "r²SCAN can give a metal moments that are too large, or that the real one lacks, and can choose the wrong order."], "caution": "Some of these results are doubtful; see the notes after them.", "values": {"magnetic_order": "ferromagnetic", "kind_of_order_is_decided_in_this_method": true, "net_moment_μB_per_formula_unit": 1.0, "magnetisation_T": 0.078, "site_moments_μB": {"Cd": 0.08, "O": 0.15}, "spin_polarisation_at_fermi_level_percent": -100, "whole_band_gap_of_the_insulating_spin_eV": 3.28, "with_spin_orbit": {"net_spin_moment_μB_per_formula_unit": 1.0}, "without_it_on_the_same_k_points": {"net_spin_moment_μB_per_formula_unit": 1.0}, "list_of_orders": [{"order": "parallel spins", "energy_meV_per_magnetic_atom": 0}, {"order": "spins opposed in all of the O–O pairs at 5.30 Å", "energy_meV_per_magnetic_atom": 37}, {"order": "spins opposed in all of the O–O pairs at 3.63 Å and all at 5.30 Å", "energy_meV_per_magnetic_atom": 37}, {"order": "no moments", "energy_meV_per_magnetic_atom": 113}]}, "structure": {"cell": {"a": 5.565, "c": 5.554}, "sites": [["Ba", "1a", 0, 0, 0], ["Cd", "1d", "1/3", "2/3", 0.5], ["I", "1f", "2/3", "1/3", 0.5], ["O", "6l", 0.4028, 0.0489, 0.6972]], "relaxed_in": "r²SCAN", "starting_structure": "a calculated one from the Alexandria database"}, "ground_state": {"method": "r²SCAN", "program": "dft", "energy_above_hull_meV_per_atom": 96}, "notes_on_the_results": {"notes": ["By their coarse meshes of k-points, the list's energies can be several meV off.", "The polarisation is averaged over about 0.1 eV, and is negative since it favours the minority spin.", "This is the lowest state found from five collinear starts. The list's distances and energies, per Cd, are from rougher runs with fewer k-points, on the structure relaxed from parallel spins. With the two compared states relaxed and with the full k-points, the best other state (spins opposed in all of the pairs at 3.63 Å and all at 5.30 Å) lies 8.6 meV per Cd higher.", "It is a half-metal, with its gap in the majority spin."]}}